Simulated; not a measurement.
{"formula": "Sr2ScAlO5", "space_group": "Ima2", "property": "electric field gradients and quadrupole couplings", "method": {"name": "r²SCAN", "program": "dft", "known_error": "In our tests on 74 crystals, 83 quadrupole couplings of various elements lay typically 10% from the measured ones, and within 25% four times in five, though small ones can be far off."}, "notes": ["The gradients are for atoms at rest. Vzz is the tensor's principal value of largest size. A coupling is the size of eQVzz/h, for the isotope's tabulated quadrupole moment Q (Stone, IAEA, INDC(NDS)-0833, 2021). A site's number counts its element's sites in the structure's order.", "The remaining notes are on the crystal's structure and ground state.", "The gap in r²SCAN is typically 20 to 30% too narrow, by our tests."], "caution": "Some of these results are doubtful; see the notes after them.", "values": {"sites": {"Sr": {"Vzz_1e21_V_per_m2": 6.3, "asymmetry": 0.91, "isotope": "87Sr", "quadrupole_coupling_size_MHz": 46.4, "highest_NQR_line_MHz": 7.19}, "Sc": {"Vzz_1e21_V_per_m2": 6.41, "asymmetry": 0.34, "isotope": "45Sc", "quadrupole_coupling_size_MHz": 34.1, "highest_NQR_line_MHz": 7.23}, "Al": {"Vzz_1e21_V_per_m2": -2.69, "asymmetry": 0.15, "Vzz_axis": "along a", "isotope": "27Al", "quadrupole_coupling_size_MHz": 9.53, "highest_NQR_line_MHz": 2.85}, "O1": {"Vzz_1e21_V_per_m2": 3.46, "asymmetry": 0.93, "isotope": "17O", "quadrupole_coupling_size_MHz": 2.14, "highest_NQR_line_MHz": 0.572}, "O2": {"Vzz_1e21_V_per_m2": -2.06, "asymmetry": 0.09, "isotope": "17O", "quadrupole_coupling_size_MHz": 1.28, "highest_NQR_line_MHz": 0.382}, "O3": {"Vzz_1e21_V_per_m2": 2.04, "asymmetry": 0.73, "isotope": "17O", "quadrupole_coupling_size_MHz": 1.27, "highest_NQR_line_MHz": 0.35}}}, "structure": {"cell": {"a": 14.793, "b": 5.899, "c": 5.667}, "sites": [["Sr", "8c", 0.1147, 0.0177, 0], ["Sc", "4a", 0, 0, 0.4964], ["Al", "4b", 0.25, 0.5741, 0.0169], ["O", "4b", 0.25, 0.6981, 0.3066], ["O", "8c", 0.0132, 0.7478, 0.248], ["O", "8c", 0.1475, 0.0692, 0.4848]], "relaxed_in": "r²SCAN", "starting_structure": "a guess, made by putting other elements into another crystal's structure, and relaxing or resizing it with learned potentials"}, "ground_state": {"method": "r²SCAN", "program": "dft", "energy_above_hull_meV_per_atom": 0, "magnetic_order": "none"}, "notes_on_the_results": {"notes": ["By Löwdin's projections, Al's p orbital along the axis of Vzz holds 0.45 electrons, and the two across it 0.43 each on average. These counts move charge from anions to cations, so they compare only between sites with like neighbours, and to about 0.03 electron. In our tests an imbalance of under 0.2 electron followed the gradient poorly.", "Where the asymmetry is near 1, Vzz's sign and axis say little."]}, "run_times": {"this_property": ["r²SCAN single point with electric field gradients (18 atoms, 147 k-points): 21 s on 4 vCPUs (AMD EPYC).", "r²SCAN single point (18 atoms, 147 k-points): 31 s on 4 vCPUs (AMD EPYC).", "Together these used 3.5 vCPU-minutes."]}}